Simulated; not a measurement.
{"step": "HfCp2* + H* → Hf(Cp)* + CpH*", "abbreviations": {"CpH": "cyclopentadiene, C5H6", "Cp": "cyclopentadienyl, C5H5"}, "face": "HfN(100)", "about": "Part of a network of reactions for the thermal atomic layer deposition of HfN on itself. The slab was cut from the crystal at rev-vdW-DF2's lattice (a = 4.529 Å), and is 6.9 Å thick, with its lowest 50% of atoms held and Hf and N outermost. In rev-vdW-DF2 it had the lowest surface energy of 6 endings with the film's own formula, of 6 low-index faces that aren't polar, each in its smallest cell. In rev-vdW-DF2's tests of this slab with Cl, CO and an adatom, a finer k-mesh than the energies' moved an energy of adsorption by up to 0.02 eV (1.1%), a wider cell (where the site was the same) by 0.01 eV (0.6%), and more held layers by 0.07 eV (3.0%), where the percentages are of those energies' mean size. Its low work function can bring the program's warning of density in the vacuum, but 7.5 Å more vacuum moved the energies of NH₃, NH₂ and Br by at most 0.001 eV (0.1% of their binding). Vibrations are taken on a rigid slab, so by the reduced mass the stretch of a bond to one of its N, other than H's, can be a quarter or more too low.", "method": "Plane-wave PAW DFT in our DFT code. rev-vdW-DF2 made the structures and vibrations, from starts that learned potentials proposed, and r²SCAN+rVV10, optB88-vdW and RPBE are single points on those structures. optB88-vdW is close kin to rev-vdW-DF2, so their agreement shows little, and RPBE has no dispersion, so it binds large fragments too weakly. A star marks what is adsorbed. Each fragment is alone in its cell on a clean face, where a film that grows is crowded and rough. Energies are electronic, with no zero-point energy unless they say so. The slab is Hf60N60, with its lowest 60 atoms held, in a cell of 1.54 nm² by 25 Å, with a dipole correction. Its k-mesh is 2×2 shifted for structures and 3×3 shifted for energies, which are extrapolated from a Gaussian smearing of 0.2 eV. Each energy had a search for lower electronic states. rev-vdW-DF2's also tested for a magnet, and the other methods have spin only where it found one. Wavenumbers are with the slab held still, so by the reduced mass the stretch of a bond to one of its atoms is too low, by up to about half where that atom is much the lighter. Reactants and products are each at their lowest found, and apart, from runs that aren't among those timed here. Atoms count as bonded within 1.22 times the sum of their covalent radii plus 0.1 Å, and hollows of different stacking aren't told apart.", "search": "The learned potential PET-MAD began 64 scans, and refined the lowest. Another learned potential climbed from 32 copies of the lowest tops. DFT tried 2 of the lowest paths, and a lower one may exist. Moves between sites and conformers are taken to be faster than the step. One calculator jumped between all these structures, which is the likely cause of any warning on its trajectory's energy.", "known_errors": ["Against 15 barriers of small molecules on Ru, Rh, Ir and NiAl, derived from measurements (three are those of functionals that match molecular beams, one of them RPBE), the mean absolute error was 0.41 eV (46% of the mean size) in rev-vdW-DF2, 0.50 (55%) in r²SCAN+rVV10, 0.35 (39%) in optB88-vdW and 0.16 (18%) in RPBE. On average rev-vdW-DF2 put the 7 from the gas 0.56 eV (77%) too low, the 5 splittings on the surface 0.29 eV (31%) too low and the 3 recombinations 0.28 eV (22%) too high. In rev-vdW-DF2, 29 differences between them of over 0.2 eV (0.87 on average) were 58% off, and 86% had the right sign. So rev-vdW-DF2 missed our pass mark (0.2 eV and 25%, with differences under 50% off and 85% right in sign). RPBE met it. Trends between faces are barely tested. No measured case had a halogen, a precursor or a large ligand, or was on Mo or a silicide.", "In all 26 whole reactions that were checked against tabulated enthalpies (of metal halides, carbonyls and RuO₄), all four methods put the way from the gaseous precursor to the film too far uphill, by a mean 1.6 to 1.9 eV a molecule (47% to 57% of the mean size). Their spread doesn't show this error, and how it's shared among the steps is unknown.", "A random 162 steps were searched again on PET-MAD alone, about three times as hard and from another seed. In rev-vdW-DF2 its top was over 0.1 eV lower (about 14% of a typical barrier) in 24, and that much higher in 11. Only 10 of the lower ones were converged saddles that lead to the products, and those were at most 0.5 eV lower.", "As a test of the program alone, VASP made r²SCAN+rVV10 single points on the same structures for 1099 steps of smaller fragments without spin. Its barriers differed from our DFT code's by a mean 0.004 eV (0.6% of their mean size), and by at most 0.03."], "outcome": "On the lowest proposed path DFT couldn't converge this step's saddle, so the barrier is only an estimate, which may be too high or too low. The top is no stationary point: DFT relaxed it with its reacting coordinates held where PET-MAD's path was highest, and with springs on any other bond within the adsorbate that was about to part. Its distances from the slab were held too, as a first relaxation slid away from that point or was otherwise unsound. ", "reaction_energy_eV": {"rev-vdW-DF2": 0.89, "r²SCAN+rVV10": 0.76, "optB88-vdW": 0.79, "RPBE": 0.5, "range": "0.39 eV, 53% of their mean size (0.13 eV without RPBE)", "signs": "agree"}, "in_rev-vdW-DF2": {"apart": {"HfCp2*": "Hf to 4 Hf and 1 N; C to 1 Hf (×2); H to 1 Hf (×2)", "H*": "H to 1 Hf", "Hf(Cp)*": "Hf to 4 Hf and 1 N", "CpH*": "C to 1 Hf (×4); H to 1 Hf"}, "at_the_top": {"bonds_to_the_slab_Å": {"Hf1–N(s)": [2.12], "Hf1–Hf(s)": [3.11, 3.12, 3.13, 3.14], "C4–Hf(s)": [2.48], "H5–Hf(s)": [2.04, 2.32], "C16–Hf(s)": [2.75], "H22–Hf(s)": [2.09, 2.33]}, "own_bonds_Å": {"C2–C4": 1.47, "C4–H5": 1.16, "C4–C6": 1.5, "C6–C8": 1.37, "C2–C10": 1.38, "C8–C10": 1.44, "Hf1–C12": 2.53, "Hf1–C14": 2.45, "C12–C14": 1.42, "Hf1–C16": 2.38, "C14–C16": 1.45, "Hf1–C18": 2.46, "C16–C18": 1.45, "Hf1–C20": 2.53, "C12–C20": 1.42, "C18–C20": 1.41}, "bader_charge_e": -0.88, "bader_charges_e": {"Hf1": 1.13, "C2": -0.07, "C4": -0.45, "C6": -0.08, "C8": -0.04, "C10": -0.03, "C12": -0.14, "C14": -0.16, "C16": -0.33, "C18": -0.16, "C20": -0.14}, "work_function_eV": {"clean": 2.87, "with_it": 3.26}, "d_band_centre_of_the_bonded_atoms_when_clean_eV": 1.44, "largest_move_of_a_slab_atom_Å": 0.25, "wavenumbers_cm-1": "45i 5 49 63 85 89 93 97 105 143 166 240 260 265 282 307 479 556 582 584 669 698 727 742 774 781 794 795 809 818 855 859 862 871 876 925 955 977 1019 1034 1043 1047 1049 1086 1104 1106 1171 1223 1256 1302 1347 1356 1381 1393 1409 1497 2316 2944 2968 3088 3093 3122 3123 3135 3144 3150", "structure_Å": "Hf1 0.00 0.00 2.07; C2 -2.75 -3.13 2.62; H3 -3.64 -2.59 2.27; C4 -1.36 -2.75 2.36; H5 -1.00 -3.41 1.48; C6 -0.59 -3.59 3.33; H7 0.50 -3.56 3.41; C8 -1.44 -4.50 3.92; H9 -1.16 -5.29 4.61; C10 -2.77 -4.26 3.40; H11 -3.66 -4.79 3.74; C12 1.19 0.26 4.29; H13 1.43 -0.62 4.88; C14 1.99 0.79 3.25; H15 2.98 0.46 2.97; C16 1.28 1.92 2.68; H17 1.76 2.74 2.12; C18 0.05 2.06 3.42; H19 -0.70 2.84 3.26; C20 0.00 1.03 4.39; H21 -0.82 0.85 5.07; H22 -2.18 -5.43 1.60; Hf(s) -2.03 1.15 -0.02; Hf(s) 1.15 1.94 -0.07; Hf(s) -1.21 -2.02 0.00; Hf(s) 1.96 -1.24 -0.01; N(s) -0.05 -0.07 -0.04; Hf(s) -0.51 -5.13 0.00; Hf(s) -3.47 -5.86 0.01"}}, "notes": ["Whatever has over nine atoms other than H is in a wider cell than the rest. Each energy is taken against its own cell's clean slab."], "run_times": ["a search for a fragment's poses with the learned potential PET-MAD (141 atoms): 996 s on 16 vCPUs (AMD EPYC).", "a search for a step's saddles with the learned potential PET-MAD (142 atoms): 6,291 s on 16 vCPUs (AMD EPYC).", "rev-vdW-DF2 search for a saddle and its ends in our DFT code, with the learned potential PET-MAD choosing the steps (142 atoms): 19,208 s on 16 vCPUs (Intel Xeon).", "rev-vdW-DF2 relaxation of a slab in our DFT code (120 atoms): 125 s on 16 vCPUs (AMD EPYC).", "a run of our DFT code that needed more memory, 2 runs (120 to 142 atoms): 259 to 1,107 s each on 16 vCPUs (AMD EPYC, Intel Xeon).", "rev-vdW-DF2 single point on a slab in our DFT code, with a search for lower electronic states, 2 runs (120 to 142 atoms): 591 to 928 s each on 32 vCPUs (AMD EPYC).", "r²SCAN+rVV10 single point on a slab in our DFT code, with a search for lower electronic states, 2 runs (120 to 142 atoms): 573 to 899 s each on 16 vCPUs (AMD EPYC, Intel Xeon).", "optB88-vdW single point on a slab in our DFT code, with a search for lower electronic states, 2 runs (120 to 142 atoms): 219 to 261 s each on 16 vCPUs (AMD EPYC, Intel Xeon).", "RPBE single point on a slab in our DFT code, with a search for lower electronic states, 2 runs (120 to 142 atoms): 154 to 162 s each on 16 vCPUs (AMD EPYC).", "rev-vdW-DF2 single point on a slab in our DFT code, with a search for lower electronic states (120 atoms): 70 s on 16 vCPUs (AMD EPYC).", "searches for saddles and their ends with a learned potential, and not DFT (142 atoms): 31 s on one shared H100.", "rev-vdW-DF2 relaxation of a held top in our DFT code, with the learned potential PET-MAD choosing the steps (142 atoms): 253 s on 16 vCPUs (Intel Xeon).", "rev-vdW-DF2 force constants of an adsorbate by finite differences in our DFT code, 4 runs (142 atoms): 1,331 to 1,812 s each on 16 vCPUs (AMD EPYC, Intel Xeon)."]}